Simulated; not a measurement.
{"material": "KTa₀.₅Sb₀.₅O₃/LaGa₀.₅Sc₀.₅O₃ on GdScO₃(001)", "family": "junctions of perovskite oxides", "design": {"substrate": "GdScO3", "face": "001", "first": "KTa0.5Sb0.5O3", "second": "LaGa0.5Sc0.5O3"}, "junction": "KTa₀.₅Sb₀.₅O₃/LaGa₀.₅Sc₀.₅O₃ on GdScO₃(001)", "structure": "perovskite", "substrate": "GdScO₃", "face": "(001)", "method": {"program": "dft", "version": "0.2.0 for most permittivities and relaxations of superlattices", "settings": "PAW at 520 eV. Each layer is relaxed in r²SCAN as a strained bulk crystal. Its band edges are those of a dielectric-dependent hybrid, which is PBE0 with its share of exact exchange set once to the inverse of the layer's electronic permittivity in r²SCAN. r²SCAN adds the shifts from a finer k-mesh and from spin–orbit coupling. The potentials at the atoms of an r²SCAN superlattice line up the two layers, whose middles are held while the interfaces relax, and the barriers are the mean of its two interfaces'."}, "check_against_measurements": {"summary": "The barrier for holes was compared with five measured junctions (Schafranek et al., 2011; Treske et al., 2015; Baniecki et al., 2017; Kim et al., 2019; Hoffmann et al., 2026), which are too few for a verdict. Two of the five are photoemission values that their authors think 0.3 and 0.4 eV too small, and two more junctions were left out since laboratories disagree. Its mean error was 0.58 eV in a value, more than the measured values' mean size of 0.34 eV, and 0.43 eV in a change between two junctions, which beats predicting no change (0.73 eV) only through one of the five. Two barriers calculated as 1.1 eV were measured as 0.16 and 0.30 eV, and one calculated as −0.54 eV as 0.15 eV. HSE06, which hadn't been chosen beforehand, did better on the same five, with 0.37 eV in a value and 0.16 eV in a change. The barrier for electrons did worse than predicting no change, with a mean error of 1.2 eV on six junctions, whose values were derived from valence offsets and gaps, or from tunnelling fits that their authors call underestimates (Kim et al., 2017 and 2019; Cho et al., 2021). Alloys and the gaps are unchecked.", "properties": {"barrier for holes": {"bar": "missed, with too few cases, an error in a change of 0.43 eV, against a bar of 0.35 and 0.73 for predicting no change, and an error in a value of 0.58 eV, against a bar of 0.17", "least_change_taken_as_resolved": "0.75 eV"}}, "failed": {"barrier for electrons": "an error in a change of 0.83 eV, against a bar of 0.13 and 0.27 for predicting no change"}}, "warnings": "An alloy is one small ordered cell, the interfaces are undoped, and the atoms don't vibrate. Whether a layer could be grown, or would relax its strain, separate or take another structure, is untested. Each bulk layer keeps a centre of inversion, so a ferroelectric is calculated unpolarised. The superlattice's free planes can polarise. In five junctions with a titanate, barring their moves in the plane changed the r²SCAN line-up by up to 0.05 eV. Relaxed in the DFT code's r²SCAN, eleven alloys' lattice constants lay from 0.1% below to 0.8% above the interpolated ones, so an alloy's strains can be out by that much. Two B cations in equal amounts are in rock-salt order, whose gap may be far from a random alloy's. The layers share an AO plane at one interface and a BO₂ plane at the other, and the barriers are the mean of the two. Those planes leave no charge even where the cations' valences differ, so any electron gas is left out.", "definitions": "The barrier for electrons is the second layer's conduction edge less the first's, and that for holes is the first's valence edge less the second's. Of the four methods, the last is the result, and the only one that the check against measurements speaks of. The substrate only sets the lattice in the plane. Strain is positive under tension, against a lattice that in an alloy is interpolated linearly between calculated ones.", "barriers_from_the_first_layer_into_the_second_eV": {"r²SCAN": {"electrons": 1.69, "holes": -0.258}, "HSE06": {"electrons": 1.996, "holes": -0.325}, "dielectric-dependent hybrid": {"electrons": 1.892, "holes": -0.471}, "that hybrid with spin–orbit coupling": {"electrons": 1.901, "holes": -0.473}}, "calculated_alignment": "staggered (type II)", "layers": [{"material": "KTa₀.₅Sb₀.₅O₃", "is_an_ordered_model_of_an_alloy": true, "strains_along_the_cell_vectors_in_the_plane_percent": [-0.43, -0.43], "principal_strains_in_the_plane_percent": [-0.43, -0.43], "strain_along_the_growth_percent": 0.04, "mean_bonds_A": {"Ta–O": 1.983, "Sb–O": 1.983}, "mean_B_O_B_angles_degrees": {"in the plane": 180.0, "across the plane": 180.0}, "electronic_permittivity_r2scan": 4.17, "share_of_exact_exchange": 0.24, "orbitals_of_the_edges_r2scan": {"valence": {"O 2p": 1.0}, "conduction": {"O 2s": 0.206, "O 2p": 0.142, "Ta 6s": 0.008, "Ta 5d": 0.266, "Sb 5s": 0.376}}, "gap_eV": {"r²SCAN": 3.426, "HSE06": 4.509, "dielectric-dependent hybrid": 5.168, "that hybrid with spin–orbit coupling": 5.156}, "structure_before_relaxing_A": {"symbols": ["O", "O", "O", "O", "O", "O", "O", "O", "O", "O", "O", "O", "Ta", "Sb", "Sb", "Ta", "K", "K", "K", "K"], "cell": [[5.601, 0.0, 0.0], [0.0, 5.601, 0.0], [0.0, 0.0, 7.974432]], "positions": [[1.260225, 1.540275, -0.199385], [4.060725, 1.260225, 0.199385], [1.540275, 4.340775, -0.199385], [4.340775, 4.060725, 0.199385], [0.280017, 0.0, 1.993608], [2.520483, 2.8005, 1.993608], [1.260225, 1.540275, 4.186601], [4.060725, 1.260225, 3.787831], [1.540275, 4.340775, 4.186601], [4.340775, 4.060725, 3.787831], [-0.280017, 0.0, 5.980824], [3.080517, 2.8005, 5.980824], [0.0, 0.0, 0.0], [2.8005, 2.8005, 0.0], [0.0, 0.0, 3.987216], [2.8005, 2.8005, 3.987216], [2.8005, 0.0, 1.993608], [0.0, 2.8005, 1.993608], [2.8005, 0.0, 5.980824], [0.0, 2.8005, 5.980824]]}, "structure_after_relaxing_A": {"symbols": ["O", "O", "O", "O", "O", "O", "O", "O", "O", "O", "O", "O", "Ta", "Sb", "Sb", "Ta", "K", "K", "K", "K"], "cell": [[5.601, 0.0, 0.0], [0.0, 5.601, 0.0], [-0.001168, 0.0, 7.95692]], "positions": [[1.399314, 1.400486, 7.956862], [4.200513, 1.400492, 5.2e-05], [1.399319, 4.200508, 7.956868], [4.200517, 4.200514, 5.8e-05], [-0.000241, -2.8e-05, 1.988482], [2.800156, 2.800472, 1.989978], [1.399429, 1.400008, 3.978512], [4.200399, 1.400014, 3.978402], [1.399433, 4.200986, 3.978518], [4.200403, 4.200992, 3.978408], [5.600072, 2.8e-05, 5.968438], [2.799675, 2.800528, 5.966942], [-0.0, -0.0, 0.0], [2.8005, 2.8005, -0.0], [-0.000584, -0.0, 3.97846], [2.799916, 2.8005, 3.97846], [2.800227, -2.1e-05, 1.989227], [-0.000311, 2.800479, 1.989233], [2.799604, 2.1e-05, 5.967693], [-0.000857, 2.800521, 5.967687]]}}, {"material": "LaGa₀.₅Sc₀.₅O₃", "is_an_ordered_model_of_an_alloy": true, "strains_along_the_cell_vectors_in_the_plane_percent": [-0.36, -0.36], "principal_strains_in_the_plane_percent": [-0.36, -0.36], "strain_along_the_growth_percent": 0.3, "mean_bonds_A": {"Ga–O": 1.992, "Sc–O": 2.083}, "mean_B_O_B_angles_degrees": {"in the plane": 154.2, "across the plane": 153.3}, "electronic_permittivity_r2scan": 4.63, "share_of_exact_exchange": 0.216, "orbitals_of_the_edges_r2scan": {"valence": {"O 2p": 0.957, "Ga 3d": 0.007, "La 5p": 0.022, "La 5d": 0.01}, "conduction": {"O 2s": 0.019, "O 2p": 0.039, "Ga 4p": 0.016, "Sc 3d": 0.338, "La 5d": 0.226, "La 4f": 0.361}}, "gap_eV": {"r²SCAN": 4.859, "HSE06": 6.181, "dielectric-dependent hybrid": 6.589, "that hybrid with spin–orbit coupling": 6.584}, "structure_before_relaxing_A": {"symbols": ["O", "O", "O", "O", "O", "O", "O", "O", "O", "O", "O", "O", "Ga", "Sc", "Sc", "Ga", "La", "La", "La", "La"], "cell": [[5.601, 0.0, 0.0], [0.0, 5.601, 0.0], [0.0, 0.0, 7.966018]], "positions": [[1.260225, 1.540275, -0.199158], [4.060725, 1.260225, 0.199158], [1.540275, 4.340775, -0.199158], [4.340775, 4.060725, 0.199158], [0.28004, 0.0, 1.991505], [2.52046, 2.8005, 1.991505], [1.260225, 1.540275, 4.182167], [4.060725, 1.260225, 3.783851], [1.540275, 4.340775, 4.182167], [4.340775, 4.060725, 3.783851], [-0.28004, 0.0, 5.974514], [3.08054, 2.8005, 5.974514], [0.0, 0.0, 0.0], [2.8005, 2.8005, 0.0], [0.0, 0.0, 3.983009], [2.8005, 2.8005, 3.983009], [2.8005, 0.0, 1.991505], [0.0, 2.8005, 1.991505], [2.8005, 0.0, 5.974514], [0.0, 2.8005, 5.974514]]}, "structure_after_relaxing_A": {"symbols": ["O", "O", "O", "O", "O", "O", "O", "O", "O", "O", "O", "O", "Ga", "Sc", "Sc", "Ga", "La", "La", "La", "La"], "cell": [[5.601, 0.0, 0.0], [0.0, 5.601, 0.0], [0.039771, 0.0, 7.97285]], "positions": [[1.19993, 1.575561, 7.621421], [4.041486, 1.167451, 0.353271], [1.599285, 4.433549, 7.619579], [4.440841, 4.025439, 0.351428], [0.472188, 0.100329, 1.948951], [2.348197, 2.900829, 2.037473], [1.260871, 1.633049, 4.339696], [3.980545, 1.224939, 3.634996], [1.660226, 4.376061, 4.337853], [4.379899, 3.967951, 3.633154], [5.168582, -0.100329, 6.023898], [3.292574, 2.700171, 5.935376], [-0.0, -0.0, -0.0], [2.8005, 2.8005, 0.0], [0.019885, -0.0, 3.986425], [2.820385, 2.8005, 3.986425], [2.855685, -0.180652, 2.002018], [-0.0353, 2.619848, 1.984407], [2.785086, 0.180652, 5.970832], [0.075071, 2.981152, 5.988443]]}}], "superlattice": {"thicknesses_A": {"KTa₀.₅Sb₀.₅O₃": 21.9, "LaGa₀.₅Sc₀.₅O₃": 25.9}, "atoms_held": [1, 3, 6, 8, 11, 14, 17, 20, 23, 26, 29, 31, 34, 36, 39, 42, 45, 48, 51, 53, 56, 59, 63, 66, 70, 73, 76, 79, 82, 85, 89, 92, 95, 98, 102, 105, 108, 111, 115, 118], "structure_before_relaxing_A": {"symbols": ["O", "O", "O", "O", "O", "O", "O", "O", "O", "O", "O", "O", "O", "O", "O", "O", "O", "O", "O", "O", "O", "O", "O", "O", "O", "O", "O", "O", "O", "O", "O", "O", "O", "Ta", "Ta", "Ta", "Sb", "Sb", "Sb", "Sb", "Sb", "Ta", "Ta", "Ta", "K", "K", "K", "K", "K", "K", "K", "K", "K", "K", "K", "O", "O", "O", "O", "O", "O", "O", "O", "O", "O", "O", "O", "O", "O", "O", "O", "O", "O", "O", "O", "O", "O", "O", "O", "O", "O", "O", "O", "O", "O", "O", "O", "O", "O", "O", "O", "O", "O", "O", "Ga", "Ga", "Ga", "Sc", "Sc", "Sc", "Sc", "Sc", "Sc", "Sc", "Ga", "Ga", "Ga", "La", "La", "La", "La", "La", "La", "La", "La", "La", "La", "La", "La", "La"], "cell": [[5.601, 0.0, 0.0], [0.0, 5.601, 0.0], [0.126044, 0.0, 47.793293]], "positions": [[1.526526, 1.400486, 47.793235], [1.399314, 1.400486, 7.956862], [1.398146, 1.400486, 15.913782], [4.199345, 1.400492, 7.956972], [4.198177, 1.400492, 15.913892], [1.526531, 4.200508, 47.793241], [1.399319, 4.200508, 7.956868], [1.398151, 4.200508, 15.913788], [4.199349, 4.200514, 7.956978], [4.198181, 4.200514, 15.913898], [5.600759, 5.600972, 1.988482], [5.599591, 5.600972, 9.945402], [5.598423, 5.600972, 17.902322], [2.800156, 2.800472, 1.989978], [2.798988, 2.800472, 9.946898], [2.79782, 2.800472, 17.903818], [1.399429, 1.400008, 3.978512], [1.398261, 1.400008, 11.935432], [1.397093, 1.400008, 19.892352], [4.200399, 1.400014, 3.978402], [4.199231, 1.400014, 11.935322], [4.198063, 1.400014, 19.892242], [1.399433, 4.200986, 3.978518], [1.398265, 4.200986, 11.935438], [1.397097, 4.200986, 19.892358], [4.200403, 4.200992, 3.978408], [4.199235, 4.200992, 11.935328], [4.198067, 4.200992, 19.892248], [5.600072, 2.8e-05, 5.968438], [5.598904, 2.8e-05, 13.925358], [2.799675, 2.800528, 5.966942], [2.798507, 2.800528, 13.923862], [2.797339, 2.800528, 21.880782], [0.0, -0.0, -0.0], [5.599832, -0.0, 7.95692], [5.598664, -0.0, 15.91384], [2.799332, 2.8005, 7.95692], [2.798164, 2.8005, 15.91384], [5.600416, -0.0, 3.97846], [5.599248, -0.0, 11.93538], [5.59808, -0.0, 19.8923], [2.799916, 2.8005, 3.97846], [2.798748, 2.8005, 11.93538], [2.79758, 2.8005, 19.8923], [2.800227, 5.600979, 1.989227], [2.799059, 5.600979, 9.946147], [2.797891, 5.600979, 17.903067], [5.600689, 2.800479, 1.989233], [5.599521, 2.800479, 9.946153], [5.598353, 2.800479, 17.903073], [2.799604, 2.1e-05, 5.967693], [2.798436, 2.1e-05, 13.924613], [5.600143, 2.800521, 5.967687], [5.598975, 2.800521, 13.924607], [5.597807, 2.800521, 21.881527], [1.16689, 1.575561, 23.523314], [1.206661, 1.575561, 31.496164], [1.246432, 1.575561, 39.469014], [4.048217, 1.167451, 24.228014], [4.087988, 1.167451, 32.200864], [4.127759, 1.167451, 40.173714], [4.041486, 1.167451, 0.353271], [1.566245, 4.433549, 23.521472], [1.606016, 4.433549, 31.494322], [1.645787, 4.433549, 39.467172], [4.447572, 4.025439, 24.226171], [4.487343, 4.025439, 32.199021], [4.527114, 4.025439, 40.171871], [4.440841, 4.025439, 0.351428], [0.478919, 0.100329, 25.823694], [0.51869, 0.100329, 33.796544], [0.558461, 0.100329, 41.769394], [2.354928, 2.900829, 25.912216], [2.394699, 2.900829, 33.885066], [2.43447, 2.900829, 41.857916], [1.267602, 1.633049, 28.214439], [1.307373, 1.633049, 36.187289], [1.347144, 1.633049, 44.160139], [3.987276, 1.224939, 27.509739], [4.027047, 1.224939, 35.482589], [4.066818, 1.224939, 43.455439], [1.666957, 4.376061, 28.212596], [1.706728, 4.376061, 36.185446], [1.746499, 4.376061, 44.158296], [4.38663, 3.967951, 27.507897], [4.426401, 3.967951, 35.480747], [4.466172, 3.967951, 43.453597], [5.135542, 5.500671, 21.925791], [5.175313, 5.500671, 29.898641], [5.215084, 5.500671, 37.871491], [5.254855, 5.500671, 45.844341], [3.299305, 2.700171, 29.810119], [3.339076, 2.700171, 37.782969], [3.378847, 2.700171, 45.755819], [5.607731, -0.0, 23.874743], [5.647502, -0.0, 31.847593], [5.687273, -0.0, 39.820443], [2.807231, 2.8005, 23.874743], [2.847002, 2.8005, 31.847593], [2.886773, 2.8005, 39.820443], [2.8005, 2.8005, 0.0], [5.627616, -0.0, 27.861168], [5.667387, -0.0, 35.834018], [5.707158, -0.0, 43.806868], [2.827116, 2.8005, 27.861168], [2.866887, 2.8005, 35.834018], [2.906658, 2.8005, 43.806868], [2.862416, 5.420348, 25.876761], [2.902187, 5.420348, 33.849611], [2.941958, 5.420348, 41.822461], [5.572431, 2.619848, 25.85915], [5.612202, 2.619848, 33.832], [5.651973, 2.619848, 41.80485], [2.752046, 0.180652, 21.872725], [2.791817, 0.180652, 29.845575], [2.831588, 0.180652, 37.818425], [2.871359, 0.180652, 45.791275], [0.081802, 2.981152, 29.863186], [0.121573, 2.981152, 37.836036], [0.161344, 2.981152, 45.808886]]}, "structure_after_relaxing_A": {"symbols": ["O", "O", "O", "O", "O", "O", "O", "O", "O", "O", "O", "O", "O", "O", "O", "O", "O", "O", "O", "O", "O", "O", "O", "O", "O", "O", "O", "O", "O", "O", "O", "O", "O", "Ta", "Ta", "Ta", "Sb", "Sb", "Sb", "Sb", "Sb", "Ta", "Ta", "Ta", "K", "K", "K", "K", "K", "K", "K", "K", "K", "K", "K", "O", "O", "O", "O", "O", "O", "O", "O", "O", "O", "O", "O", "O", "O", "O", "O", "O", "O", "O", "O", "O", "O", "O", "O", "O", "O", "O", "O", "O", "O", "O", "O", "O", "O", "O", "O", "O", "O", "O", "Ga", "Ga", "Ga", "Sc", "Sc", "Sc", "Sc", "Sc", "Sc", "Sc", "Ga", "Ga", "Ga", "La", "La", "La", "La", "La", "La", "La", "La", "La", "La", "La", "La", "La"], "cell": [[5.601, 0.0, 0.0], [0.0, 5.601, 0.0], [0.126044, 0.0, 47.793293]], "positions": [[1.348006, 1.486293, 47.386211], [1.399314, 1.400486, 7.956862], [1.390026, 1.397773, 15.889682], [4.199345, 1.400492, 7.956972], [4.196024, 1.397524, 15.930131], [1.596075, 4.383044, 47.371492], [1.399319, 4.200508, 7.956868], [1.390649, 4.200507, 15.888255], [4.199349, 4.200514, 7.956978], [4.195835, 4.200405, 15.929916], [5.71015, 5.612232, 1.977633], [5.599591, 5.600972, 9.945402], [5.661711, 5.594631, 17.911705], [2.702221, 2.812513, 2.05674], [2.798988, 2.800472, 9.946898], [2.717919, 2.798323, 17.877966], [1.39515, 1.391305, 4.021595], [1.398261, 1.400008, 11.935432], [1.433912, 1.346769, 20.034269], [4.208909, 1.395641, 3.949551], [4.199231, 1.400014, 11.935322], [4.177822, 1.386646, 19.785023], [1.389485, 4.208714, 4.023157], [1.398265, 4.200986, 11.935438], [1.419764, 4.22963, 20.028558], [4.207355, 4.211545, 3.950357], [4.199235, 4.200992, 11.935328], [4.163293, 4.221189, 19.799983], [5.58124, 0.001902, 5.981076], [5.598904, 2.8e-05, 13.925358], [2.813943, 2.801943, 5.986396], [2.798507, 2.800528, 13.923862], [2.974279, 2.750687, 21.79129], [-0.057897, 0.016967, 0.040627], [5.599832, 0.0, 7.95692], [5.602909, -0.001781, 15.902779], [2.799332, 2.8005, 7.95692], [2.791327, 2.799011, 15.903642], [5.603459, 0.001648, 4.009486], [5.599248, 0.0, 11.93538], [5.582861, -0.000557, 19.891951], [2.785316, 2.802169, 3.969044], [2.798748, 2.8005, 11.93538], [2.823219, 2.807691, 19.881999], [2.805718, 5.595189, 2.022091], [2.799059, 5.600979, 9.946147], [2.791031, 5.601837, 17.872049], [5.576512, 2.792038, 2.021891], [5.599521, 2.800479, 9.946153], [5.595519, 2.798228, 17.887759], [2.801557, 0.000758, 5.97959], [2.798436, 2.1e-05, 13.924613], [5.595302, 2.801418, 5.979354], [5.598975, 2.800521, 13.924607], [5.626209, 2.828743, 21.991287], [1.368445, 1.403334, 23.702848], [1.206661, 1.575561, 31.496164], [1.248879, 1.574465, 39.463025], [4.142013, 1.181738, 24.129072], [4.087988, 1.167451, 32.200864], [4.129037, 1.169636, 40.157205], [4.069691, 1.223412, -0.00326], [1.624282, 4.418097, 23.662372], [1.606016, 4.433549, 31.494322], [1.645005, 4.430092, 39.46112], [4.4102, 4.107456, 24.218119], [4.487343, 4.025439, 32.199021], [4.523235, 4.026546, 40.157154], [4.399432, 4.06971, -0.00888], [0.457845, 0.073424, 25.875614], [0.51869, 0.100329, 33.796544], [0.551677, 0.09542, 41.726626], [2.398032, 2.895833, 25.938451], [2.394699, 2.900829, 33.885066], [2.444109, 2.898499, 41.832116], [1.274255, 1.645972, 28.216015], [1.307373, 1.633049, 36.187289], [1.317753, 1.642434, 44.08308], [3.994977, 1.222354, 27.522233], [4.027047, 1.224939, 35.482589], [4.048126, 1.199885, 43.441161], [1.695109, 4.390177, 28.217249], [1.706728, 4.376061, 36.185446], [1.75645, 4.394647, 44.084111], [4.424505, 3.947235, 27.523607], [4.426401, 3.967951, 35.480747], [4.486414, 3.9422, 43.448918], [5.307758, 5.59231, 21.826068], [5.178865, 5.501279, 29.91088], [5.215084, 5.500671, 37.871491], [5.331342, 5.550029, 45.76993], [3.305347, 2.701386, 29.81965], [3.339076, 2.700171, 37.782969], [3.307693, 2.703185, 45.688181], [5.680597, -0.032296, 23.935773], [5.647502, 0.0, 31.847593], [5.684257, -0.000935, 39.796309], [2.818785, 2.780151, 23.916029], [2.847002, 2.8005, 31.847593], [2.888917, 2.799307, 39.801427], [2.785741, 2.83727, 0.017564], [5.633114, 0.005268, 27.877364], [5.667387, 0.0, 35.834018], [5.718367, -0.011792, 43.7359], [2.849564, 2.807146, 27.874493], [2.866887, 2.8005, 35.834018], [2.887406, 2.799899, 43.767565], [2.86206, 5.446254, 25.876091], [2.902187, 5.420348, 33.849611], [2.937291, 5.415458, 41.787735], [5.60498, 2.643036, 25.841467], [5.612202, 2.619848, 33.832], [5.656533, 2.614587, 41.772829], [2.798651, 0.083153, 22.09275], [2.796985, 0.186079, 29.848387], [2.831588, 0.180652, 37.818425], [2.88747, 0.184181, 45.721625], [0.088082, 2.985197, 29.855525], [0.121573, 2.981152, 37.836036], [0.095167, 2.933467, 45.735507]]}}, "run_times": ["r²SCAN relaxation of a strained layer in the DFT code, 4 runs (20 atoms): 36 to 86 s each on 16 vCPUs (Intel Xeon).", "r²SCAN bands and permittivity of a strained layer in the DFT code, 2 runs (20 atoms): 71 to 101 s each on 16 vCPUs (AMD EPYC, Intel Xeon).", "r²SCAN, HSE06, dielectric-dependent hybrid and spin–orbit levels of a strained layer in the DFT code, 2 runs (20 atoms): 224 to 244 s each on 16 vCPUs (Intel Xeon).", "r²SCAN relaxation of the superlattice (120 atoms): 375 s on 16 vCPUs (Intel Xeon)."]}